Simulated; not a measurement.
{"formula": "Ti3O3N2", "space_group": "Cmcm", "property": "doping limits", "method": {"name": "r²SCAN supercells of the charged native defects, at one k-point, corrected for their size, and set against HSE06's band edges", "program": "VASP 6.6.1, with our DFT code for the band edges and the permittivity, and pydefect 0.10.1 for the correction", "known_error": "Where two crystals' limits differed by 0.75 eV or more, the one with the lower value had reached the higher measured carrier density in 26 of 26 p-type pairs, mostly against three oxides, and 36 of 47 n-type ones, and in wide gaps the limits can be too hopeful by 0.7 eV or more."}, "notes": ["The limits are from vacancies of Ti, O and N; interstitial Ti, O and N; the antisites O on N, O on Ti, N on Ti, Ti on O, Ti on N and N on O. Net charges are in brackets, with any spin. With its electrons paired, each is taken at its usual charges, or, if it has none, at growing charges of both signs, up to one that is too great for it, and beyond 4 only as far as its ions' full charges lead. Unpaired electrons are tried where one of those states has a level for them. A listed state needn't be the defect's stable one anywhere in the gap, and at a high charge may include carriers that the host traps beside it. The supercell has 80 atoms, and its images lie 9.7 Å apart. There, at one mean-value k-point, away from Γ, VASP relaxed 143 defect structures with PBEsol, and then, with r²SCAN, each defect's best at each charge that it held. A relaxation stops, often at its first step in the second functional, once it is predicted to gain under 4 meV more in the first or 8 meV in the second, and that gain is counted. One that runs out of steps may have up to 50 meV left. The size correction (after Kumagai and Oba) uses a static permittivity of 22 to 58 by axis.", "A limit is the Fermi level at which the first of these native defects costs nothing, and says nothing of whether a dopant dissolves or is shallow.", "The remaining notes are on the crystal's structure and ground state.", "The gap in r²SCAN is typically 20 to 30% too narrow, by our tests."], "caution": "Some of these results are doubtful; see the notes after them.", "values": {"host_band_gap_eV": 2.73, "p_type_limit_above_valence_band_eV": 2.04, "n_type_limit_below_conduction_band_eV": 0.78, "growth_for_these_limits": "the only one that competing phases leave"}, "structure": {"cell": {"a": 3.814, "b": 9.749, "c": 9.833}, "sites": [["Ti", "4c", 0, 0.1992, 0.25], ["Ti", "8f", 0, 0.1433, 0.5528], ["O", "4c", 0, 0.7511, 0.25], ["O", "8f", 0, 0.0449, 0.118], ["N", "8f", 0, 0.3071, 0.0772]], "relaxed_in": "r²SCAN", "starting_structure": "a calculated one from the Materials Project"}, "ground_state": {"method": "r²SCAN", "program": "our DFT code", "energy_above_hull_meV_per_atom": 14, "magnetic_order": "none"}, "notes_on_the_results": {"notes": ["Aligned by the mean electrostatic potential, HSE06's valence-band top lies 0.39 eV below r²SCAN's, and its conduction-band bottom 0.50 eV above r²SCAN's, whose gap is 1.85 eV with the supercell's settings. HSE06 can make a gap this wide too narrow, and both limits too hopeful. In our tests the limits were up to 0.7 eV too hopeful in main-group oxides and nitrides, and the gaps fell shortest in salts, while those of titanates and a tantalate were about right. The chemical potentials are bounded by the crystal's competing phases, calculated in our DFT code with r²SCAN at 0 K, and by N₂ and O₂ at 1000 K and 1 bar, with free energies from CODATA and the NIST-JANAF tables. Any lower form of its own formula is ignored. These energies put the crystal 13 meV per atom above its competing phases of other formulas, which is within the functional's error, so it is taken as level with them, which narrows the chemical potentials' range or fixes them.", "p-type limit: 2.04 eV, counted from the valence-band top into the gap. With the Fermi level there, O on N (+) costs nothing. This is with chemical potentials, counted from the elements at 0 K, of −3.98 eV for Ti, −3.00 eV for O and 0.00 eV for N, in equilibrium with solid Ti₈N₉ from our own calculations and solid TiO₂ from the Materials Project. By these energies the crystal can't form from N₂ and O₂ at 1000 K and 1 bar (−1.03 eV for N and −1.10 eV for O). The limit depends on how stable solid Ti₈N₉ really is, for which only a predicted structure was used.", "In that growth, with the Fermi level at the valence-band top, the formation energies, in the order in which the donors would pin it, are −2.04 eV for O on N (+), −5.75 eV for interstitial Ti (4+), −3.91 eV for interstitial Ti (3+, spin 1/2), −3.62 eV for the N vacancy (3+), −8.32 eV for Ti on N (7+), −6.99 eV for Ti on N (6+, spin 1/2), −6.98 eV for Ti on O (6+), −2.30 eV for the O vacancy (2+), −5.43 eV for Ti on N (5+), −5.07 eV for Ti on O (5+, spin 1/2), −3.52 eV for Ti on N (4+, spin 1/2), −1.69 eV for the N vacancy (2+, spin 1/2), −2.80 eV for Ti on O (4+), −1.78 eV for interstitial N (3+), −1.54 eV for Ti on N (3+, spin 1), −0.78 eV for Ti on O (3+, spin 1/2), −0.17 eV for interstitial N (2+, spin 1/2), 0.23 eV for the N vacancy (+), 0.70 eV for Ti on N (2+, spin 1/2), 1.75 eV for N on Ti (4+, spin 1/2), 4.82 eV for O on Ti (5+, spin 1/2), 3.09 eV for N on Ti (3+), 5.04 eV for O on Ti (4+, spin 1), 2.77 eV for Ti on O (2+), 1.42 eV for interstitial N (+), 6.00 eV for O on Ti (3+, spin 1/2), 4.81 eV for N on Ti (2+, spin 1/2), 2.99 eV for N on Ti (+), 7.42 eV for O on Ti (2+, spin 1), 3.97 eV for Ti on N (+) and 8.81 eV for O on Ti (+, spin 1/2). Where a defect costs more at a greater charge, by these energies it never takes that charge with the Fermi level in the gap. For a lower form of Ti on O (4+) there is only a rough estimate from PBEsol, by which it would pin the Fermi level later. O on N (+) has 4 Ti at 2.02 to 2.14 Å, where N had 4 Ti at 1.98 to 2.05 Å.", "n-type limit: 0.78 eV, counted from the conduction-band bottom into the gap. With the Fermi level there, N on O (−) costs nothing. This is in the same growth. The limit depends on how stable solid Ti₈N₉ really is, for which only a predicted structure was used.", "In that growth, with the Fermi level at the conduction-band bottom, the formation energies, in the order in which the acceptors would pin it, are −0.78 eV for N on O (−), 0.18 eV for the Ti vacancy (4−), 0.67 eV for interstitial O (2−), 3.15 eV for O on Ti (4−), 4.07 eV for O on Ti (3−, spin 1/2), 1.49 eV for interstitial N (−), 5.96 eV for N on Ti (3−), 5.01 eV for N on Ti (2−, spin 1/2), 6.44 eV for O on Ti (2−), 7.45 eV for Ti on O (2−), 4.15 eV for N on Ti (−), 7.58 eV for Ti on O (−, spin 1/2) and 7.84 eV for O on Ti (−, spin 1/2). Where a defect costs more at a greater charge, by these energies it never takes that charge with the Fermi level in the gap. N on O (−) has 4 Ti at 1.91 to 2.11 Å, where O had 4 Ti at 1.97 to 2.20 Å.", "The N vacancy (3−), the N vacancy (−), the N vacancy (2−), interstitial N (3−), interstitial N (2−), O on Ti (6−), O on Ti (5−), N on Ti (5−), N on Ti (4−), Ti on O (4−), Ti on O (3−) and Ti on N (−) are left out, since each doesn't hold that charge here, and gives electrons to the conduction band or to distant atoms. Whether a defect holds a charge was tested only in PBEsol or r²SCAN, so a state that is left out might be held with the Fermi level between r²SCAN's band edge and HSE06's. A hole or an electron in a wide orbital that is made of a band's own states is taken to move with that band's edge from r²SCAN to HSE06. The formation energies above include that change, which is 0.99 eV for Ti on O (2+), 0.99 eV for Ti on N (+), 0.99 eV for N on Ti (3−), 1.99 eV for Ti on O (2−) and 1.99 eV for Ti on O (−, spin 1/2).", "Another form of this crystal is 4 meV per atom lower, so this one may be unstable to a distortion that this supercell can't hold."]}, "run_times": {"this_property": ["Our DFT code, r²SCAN single point (16 atoms, 48 k-points): 15 s on 4 vCPUs (Intel Xeon).", "Our DFT code, HSE06 single point with band energies (16 atoms, 81 k-points, bands at 3 k-points): 98 s on 16 vCPUs (AMD EPYC).", "Our DFT code, r²SCAN single point with band energies (16 atoms, 108 k-points, bands at 4 k-points): 11 s on 4 vCPUs (AMD EPYC).", "Our DFT code, r²SCAN DFPT Γ-point phonons, permittivity and Born charges with their ground state (16 atoms, 80 k-points, further k-points of its own for the field's response): 36 s on 16 vCPUs (AMD EPYC).", "pydefect, finite-size charge corrections, 190 runs: 2 to 4 s each on 4 vCPUs, summing to 7.9 min.", "Its runs, timed or not, include those on the perfect crystal, and any on an element, but not those behind its hull of competing phases."]}}